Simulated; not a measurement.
{"formula": "Sr2CuAu4Al3", "space_group": "P-4m2", "property": "Mössbauer parameters", "of": {"nucleus": "197Au"}, "method": {"name": "r²SCAN", "program": "dft", "known_error": "Those of linear gold(I) were 11 to 38% too small, and those of square-planar gold(III) up to 1.9 mm/s off, most of all where the measured one is near zero."}, "notes": ["Spin–orbit coupling is left out, which can move the gradients at and beside Au. In our tests it moved some heavy elements' by next to nothing, and Bi's in Bi₂Se₃ by over half.", "The line was fitted to shifts from −1.47 to +2.45 mm/s, so one outside that range may be further off."], "caution": "Some of these results are doubtful; see the notes after them.", "structure": {"cell": {"a": 4.536, "c": 10.226}, "sites": [["Sr", "2g", 0, 0.5, 0.245], ["Cu", "1a", 0, 0, 0], ["Au", "1c", 0.5, 0.5, 0.5], ["Au", "1d", 0, 0, 0.5], ["Au", "2g", 0, 0.5, 0.8728], ["Al", "1b", 0.5, 0.5, 0], ["Al", "2g", 0, 0.5, 0.623]], "relaxed_in": "r²SCAN", "starting_structure": "a calculated one from the Alexandria database"}, "values": {"sites": {"Au1": {"isomer_shift_mm_per_s": null, "quadrupole_splitting_mm_per_s": 0.8, "Vzz_1e21_V_per_m2": 7.56, "asymmetry": 0, "Vzz_axis": "along c"}, "Au2": {"isomer_shift_mm_per_s": null, "quadrupole_splitting_mm_per_s": 0.39, "Vzz_1e21_V_per_m2": 3.65, "asymmetry": 0, "Vzz_axis": "along c"}, "Au3": {"isomer_shift_mm_per_s": null, "quadrupole_splitting_mm_per_s": 1.19, "Vzz_1e21_V_per_m2": 11.0, "asymmetry": 0.35, "Vzz_axis": "at right angles to c"}}}, "ground_state": {"method": "r²SCAN", "program": "dft", "energy_above_hull_meV_per_atom": 63, "magnetic_order": "none"}, "notes_on_the_results": {"notes": ["The parameters are for atoms at rest. Velocities are for the γ ray of 77.3 keV. The splitting has the sign of eQVzz, for the ground level's tabulated quadrupole moment Q of +547 mb (Stone, IAEA, INDC(NDS)-0833, 2021). A site's number counts its element's sites in the structure's order.", "At Au1 the isomer shift comes out as +4.80 mm/s.", "At Au2 the isomer shift comes out as +4.69 mm/s.", "At Au2, a coarser mesh of k-points changes the quadrupole splitting by 0.04 mm/s.", "At Au3 the isomer shift comes out as +5.45 mm/s.", "By Löwdin's projections in the DFT code, Au1's d orbitals hold 9.61 electrons, and dxy + dx²−y² − (dxz + dyz)/2 − dz² is −0.01, with z along the axis of Vzz; Au2's d orbitals hold 9.61 electrons, and dxy + dx²−y² − (dxz + dyz)/2 − dz² is 0.00, with z along the axis of Vzz; Au3's d orbitals hold 9.62 electrons, and dxy + dx²−y² − (dxz + dyz)/2 − dz² is −0.06, with z along the axis of Vzz. These counts move charge from anions to cations, so they compare only between sites with like neighbours, and to about 0.03 electron. A positive imbalance makes Vzz more positive, but uneven p orbitals, which aren't counted, often outweigh it.", "The isomer shift is against a source in Pt, from the density at the nucleus by a straight line that is fitted to the measured shifts of 12 sites. It misses those by nearly a fifth of their range, so the shift isn't given as a value."]}, "run_times": {"this_property": ["r²SCAN single point with electric field gradients (10 atoms, 1,960 k-points): 68 s on 4 vCPUs (Intel Xeon).", "r²SCAN single point with electric field gradients on a coarser k-mesh as a check (10 atoms, 968 k-points): 43 s on 4 vCPUs (Intel Xeon).", "r²SCAN single point (10 atoms, 432 k-points): 47 s on 4 vCPUs (AMD EPYC).", "Together these used 11 vCPU-minutes."]}}